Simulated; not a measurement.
{"formula": "CaCN2", "space_group": "R-3m", "property": "point defect", "of": {"defect": "P on N's site"}, "method": {"name": "r²SCAN supercell at one k-point, searched from several starting structures in PBEsol, corrected for its size, and set against HSE06's band edges", "program": "VASP 6.6.1, with our DFT code for the band edges and the permittivity, and pydefect 0.10.1 for the correction", "known_error": "This sort of defect wasn't checked systematically, but donors' levels deeper than 0.1 eV were 0.4 eV from measured ones on average, and anion vacancies' 0.6 eV, and localised holes were up to 0.8 eV too deep; formation energies were 0.5 eV off for Schottky and Frenkel pairs, nearly all in halides, and a like calculation of neutral oxygen vacancies was 0.8 eV off."}, "notes": ["Charges from +2 to −4 were calculated, in a supercell of 64 atoms whose images lie 9.8 Å apart. There, at one mean-value k-point, away from Γ, VASP relaxed 20 defect structures with PBEsol, and then, with r²SCAN, the best at each charge that the defect held. A relaxation stops, often at its first step in the second functional, once it is predicted to gain under 4 meV more in the first or 8 meV in the second, and that gain is counted. One that runs out of steps may have up to 50 meV left. The size correction (after Kumagai and Oba) uses a static permittivity of 6.1 to 10.3 by axis.", "N₂ is taken as no richer than at 1000 K and 1 bar, and all else is at 0 K.", "An electron that might trap itself beside it wasn't sought. Only the nearest neighbours are listed, so longer bonds may be left out. HSE06 often makes so wide a gap too narrow, by a few tenths of an eV or, in the widest, by over 2 eV, so levels may lie further from one edge or both than is given, and one just inside the true gap may be missed. The edges' error also passes into the formation energies of charged states, and of those with a shallow or localised carrier.", "The remaining notes are on the crystal's structure and ground state.", "The gap in r²SCAN is typically 20 to 30% too narrow, by our tests."], "caution": "Some of these results are doubtful; see the notes after them.", "structure": {"cell": {"a": 3.683, "c": 14.795}, "sites": [["Ca", "3a", 0, 0, 0], ["C", "3b", 0, 0, 0.5], ["N", "6c", 0, 0, 0.417]], "relaxed_in": "r²SCAN", "starting_structure": "a measured one from the Crystallography Open Database"}, "values": {"host_band_gap_eV": 4.82, "stable_charges": [1, 0], "further_charges_may_be_stable": true, "transition_levels": [{"charges": "+1/0", "above_valence_band_eV": 0.89, "below_conduction_band_eV": 3.93, "kind": "hole localised at the defect"}], "formation_energy_with_fermi_level_at_valence_band_top_eV": {"+1": 1.63, "0": 2.52}, "formation_energy_with_fermi_level_in_mid_gap_eV": 2.52, "growth_for_these_energies": {"favours_the_defect": "most", "chemical_potentials_from_elements_at_0_K_eV": {"P": -0.81, "N": -1.03}, "in_equilibrium_with": ["elemental C", "solid Ca₂PN₃ from the Materials Project"]}, "unpaired_electrons": {"+1": 1, "0": 0}, "capture_of_a_carrier": {"charge_before": 1, "captures": "electron", "zero_phonon_line_eV": 3.93, "relaxation_energy_eV": 0.67, "mean_phonon_energy_meV": 86, "huang_rhys_factor": 7.8, "classical_barrier_to_nonradiative_capture_eV": 3.96, "emission_peak_if_radiative_eV": 3.26, "emission_width_at_300_K_eV": 0.59}}, "ground_state": {"method": "r²SCAN", "program": "our DFT code", "energy_above_hull_meV_per_atom": 0, "magnetic_order": "none"}, "notes_on_the_results": {"notes": ["Aligned by the mean electrostatic potential, HSE06's valence-band top lies 0.49 eV below r²SCAN's, and its conduction-band bottom 0.34 eV above r²SCAN's, whose gap is 3.99 eV with the supercell's settings. Unless it is said below, a deep level stays put while those edges move, so its depth changes by that edge's shift.", "At the level (+1/0) the hole is localised on and around one P (one with 1 C and 3 Ca neighbours). Its energy is taken from the orbital that it empties, in the distorted cell with that orbital filled, since r²SCAN would spread it out, and moves with the valence-band top from r²SCAN to HSE06.", "At a charge of 0, it has 1 C at 1.61 Å, where N had 1 C at 1.23 Å. At a charge of −2, it has 1 C at 1.63 Å, where N had 1 C at 1.23 Å. At a charge of −4, it has 1 C at 1.63 Å, where N had 1 C at 1.23 Å, and lies 0.3 Å off the site. At a charge of +1 the defect has the localised hole. 48% of its orbital is on one P, with 22% on one N nearby. The P's bond to C, of 1.61 Å, lengthens by 0.02 Å, and its 3 bonds to Ca, of 2.73 Å, lengthen by between 0.01 and 0.09 Å.", "At a charge of +1 the defect can capture an electron from the conduction-band bottom, which frees 3.93 eV. The atoms then move, by 2.0 amu^½ Å in mass-weighted distance, and give 0.67 eV to phonons, so the emission peaks at 3.26 eV. Of that relaxation, 0.35 eV is the correction for the cell's size, mostly for the ions' polarisation beyond it. The motion and its forces are only those within the cell. By the forces that set off that motion, the phonons' mean energy is 86 meV, and so the Huang–Rhys factor is 7.8. That makes the band 0.56 eV wide at half its height in the cold, and 0.59 eV at 300 K. The two states' parabolas cross 4.0 eV up, which is the classical barrier to capture without light. Any error in HSE06's gap passes into these energies. Stiff modes rule the phonons' mean energy, so the Huang–Rhys factor is a lower bound. The electron is taken from its band's edge, though by this method it first traps itself in this crystal, by 0.50 eV, which would lower the zero-phonon line by as much. In our tests in GaN, this method's emission peaks were 0.15 to 0.9 eV too low.", "At a charge of −2, but for the move of the conduction-band bottom to HSE06's, electrons are bound hardly more deeply than in the perfect crystal, if at all, and may lie on the host. So that charge isn't counted. At a charge of −4, but for the move of the conduction-band bottom to HSE06's, electrons are bound hardly more deeply than in the perfect crystal, if at all, and may lie on the host. So that charge isn't counted. By this method a hole also traps itself in the perfect crystal, by 0.17 eV, so no more than the rest of its depth binds it to the defect. Whether a charge more negative than 0 is stable isn't known, since that turns on an energy that this method can't give.", "These numbers aren't settled, and are only for information. With the Fermi level at the valence-band top, the formation energy came out at 6.93 eV at a charge of −1, 11.31 eV at −2, 16.34 eV at −3 and 20.88 eV at −4. Counted from the valence-band top, the runs put the level (0/−2) at 4.40 eV and the level (−2/−4) at 4.78 eV."]}, "run_times": {"this_property": ["Our DFT code, r²SCAN single point (4 atoms, 196 k-points): 3 s on 4 vCPUs (AMD EPYC).", "Our DFT code, HSE06 single point with band energies (4 atoms, 108 k-points, bands at 3 k-points): 8 s on 16 vCPUs (AMD EPYC).", "Our DFT code, r²SCAN single point with band energies (4 atoms, 320 k-points, bands at 4 k-points): 5 s on 4 vCPUs (AMD EPYC).", "Our DFT code, r²SCAN DFPT Γ-point phonons, permittivity and Born charges with their ground state (4 atoms, 196 k-points, further k-points of its own for the field's response): 13 s on 4 vCPUs (AMD EPYC).", "pydefect, finite-size charge corrections, 29 runs: 2 to 9 s each on 4 vCPUs, summing to 96 s.", "Its runs, timed or not, include those on the perfect crystal, and any on an element, but not those behind its hull of competing phases."]}}